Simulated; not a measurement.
{"material": "Ge/In₀.₄₃₇₅Al₀.₁₂₅Ga₀.₄₃₇₅P on GaAs(110)", "family": "junctions between semiconductors of different families", "design": {"substrate": "GaAs", "face": "110", "first": "Ge", "second": "In0.4375Al0.125Ga0.4375P"}, "junction": "Ge/In₀.₄₃₇₅Al₀.₁₂₅Ga₀.₄₃₇₅P on GaAs(110)", "substrate": "GaAs", "face": "110", "method": "VASP. Each layer is strained to the substrate's lattice and relaxed in r²SCAN+rVV10. Its band edges are HSE06's, plus the shift that spin–orbit coupling gives the valence edge in r²SCAN. A superlattice of the two, relaxed in r²SCAN, lines them up. An alloy's conduction edge is the centre of its lowest unfolded valley. Its valence edge comes from the centre of its cell's three top levels, split again by the standard three-band formula, with its parents' calculated splitting under this strain and the cell's own strength of spin–orbit coupling.", "check_against_measurements": {"summary": "Against 14 measured junctions between families, the barrier for holes missed by 0.38 eV on average and by up to 0.75. Ten have germanium or its tin alloy as one side, six of them from one laboratory, and all ten steps came out too large in size. Only two join a III–V to a II–VI, and both came out about 0.2 eV too small. The other two, with silicon and copper chloride, came out 0.6 eV too small, and silicon-rich layers were left out of these rules after that was seen. Ten were measured on (001), where the offset depends on the interface's make-up, and all were calculated on (110). Barriers for electrons missed by 0.34 on average, their changes were no better than predicting none, and the gaps weren't scored.", "properties": {"barrier for holes": {"bar": "missed, with values 0.38 eV off on average against a bar of 0.34, though its error in a change is 0.17 where predicting no change has 0.49", "least_change_taken_as_resolved": "0.65 eV"}}, "failed": {"barrier for electrons": "an error in a change of 0.34 eV, against a bar of 0.17 and 0.33 for predicting no change"}}, "limits": "The atoms are at rest and the interfaces abrupt. Each layer is taken as coherent and uniform, whether or not it could be grown so. This method's gaps are mostly too small, by up to about 0.3 eV in cubic III–V compounds, 0.5 in cubic II–VI ones and 0.9 in ZnO, so it can close a narrow gap that is really open. Real interfaces between families mix and dope each other, which is left out. Against the centre of the top levels in cells of 256 atoms, in r²SCAN without spin–orbit coupling, an alloy's valence edge was mostly within 0.04 eV, but up to 0.12 too low in alloys of very unlike anions, whose highest, partly localised level lay up to 0.18 above it. The small cell also mixes the valleys, so the conduction edge can lie 0.3 eV above the cell's lowest level, and is then uncertain by about 0.1.", "definition": "A barrier is the step in energy that a carrier meets in passing from the first layer into the second, as the mean of the superlattice's two interfaces. For electrons it is the second layer's conduction edge less the first's, and for holes the first layer's valence edge less the second's.", "barriers_eV": {"HSE06": {"electrons": 0.316, "holes": 1.017}, "HSE06 with spin–orbit coupling": {"electrons": 0.316, "holes": 1.094}}, "alignment_as_calculated": "of type I, with both carriers in the first layer, though its smaller barrier is near enough to zero for the method's error to change the type", "first_layer": {"material": "Ge", "cell": "four atoms", "unstrained_a_by_Vegards_law_A": 5.65, "mean_strain_in_plane_percent": 0.02, "strain_along_growth_axis_percent": 0.04, "mean_tensile_stress_in_plane_GPa": -0.0, "mean_bond_lengths_A": {"Ge–Ge": 2.447}, "band_gap_eV": {"HSE06": 0.806, "HSE06 with spin–orbit coupling": 0.711}, "HSE06_valleys_above_conduction_edge_eV": {"L": [0.0, 0.0, -0.0, -0.0], "Γ": [0.08], "Δ": [0.24, 0.24, 0.24], "X": [0.44, 0.44, 0.44]}, "r2SCAN_splitting_of_top_two_valence_bands_eV": 0.002, "structure_before_relaxing": {"cell_A": [[3.996, 0.0, 0.0], [0.0, 5.651, 0.0], [0.0, 0.0, 3.995]], "symbols": ["Ge", "Ge", "Ge", "Ge"], "positions_A": [[0.0, 0.0, 0.999], [0.0, 1.413, 2.996], [1.998, 2.826, 2.996], [1.998, 4.238, 0.999]]}, "structure_after_relaxing": {"cell_A": [[3.996, 0.0, 0.0], [0.0, 5.651, 0.0], [0.0, 0.0, 3.997]], "symbols": ["Ge", "Ge", "Ge", "Ge"], "positions_A": [[0.0, 0.0, 0.999], [-0.0, 1.413, 2.998], [1.998, 2.826, 2.998], [1.998, 4.238, 0.999]]}}, "second_layer": {"material": "In0.4375Al0.125Ga0.4375P", "cell": "one special quasirandom structure of 32 atoms", "unstrained_a_by_Vegards_law_A": 5.635, "mean_strain_in_plane_percent": 0.28, "strain_along_growth_axis_percent": -0.28, "mean_tensile_stress_in_plane_GPa": 0.5, "mean_bond_lengths_A": {"Al–P": 2.383, "Ga–P": 2.378, "In–P": 2.53}, "band_gap_eV": {"HSE06": 2.14, "HSE06 with spin–orbit coupling": 2.121}, "HSE06_valleys_above_conduction_edge_eV": {"Γ": [0.0], "X": [0.15, 0.15, 0.07], "Δ": [0.18, 0.19, 0.09], "L": [0.19, 0.19, 0.26, 0.28]}, "splitting_of_top_two_valence_bands_from_its_parents_under_this_strain_eV": 0.022, "small_cells_own_highest_level_above_the_valence_edge_eV": 0.039, "structure_before_relaxing": {"cell_A": [[7.992, 0.0, 0.0], [0.0, 11.302, 0.0], [0.0, 0.0, 7.956]], "symbols": ["In", "P", "In", "P", "In", "P", "In", "P", "In", "P", "Ga", "P", "Ga", "P", "In", "P", "Al", "P", "Ga", "P", "Ga", "P", "In", "P", "Ga", "P", "Ga", "P", "Ga", "P", "Al", "P"], "positions_A": [[0.0, 0.0, 0.994], [0.0, 1.413, 2.983], [1.998, 2.826, 2.983], [1.998, 4.238, 0.994], [0.0, 0.0, 4.972], [0.0, 1.413, 6.961], [1.998, 2.826, 6.961], [1.998, 4.238, 4.972], [0.0, 5.651, 0.994], [0.0, 7.064, 2.983], [1.998, 8.476, 2.983], [1.998, 9.889, 0.994], [0.0, 5.651, 4.972], [0.0, 7.064, 6.961], [1.998, 8.476, 6.961], [1.998, 9.889, 4.972], [3.996, 0.0, 0.994], [3.996, 1.413, 2.983], [5.994, 2.826, 2.983], [5.994, 4.238, 0.994], [3.996, 0.0, 4.972], [3.996, 1.413, 6.961], [5.994, 2.826, 6.961], [5.994, 4.238, 4.972], [3.996, 5.651, 0.994], [3.996, 7.064, 2.983], [5.994, 8.476, 2.983], [5.994, 9.889, 0.994], [3.996, 5.651, 4.972], [3.996, 7.064, 6.961], [5.994, 8.476, 6.961], [5.994, 9.889, 4.972]]}, "structure_after_relaxing": {"cell_A": [[7.992, 0.0, 0.0], [0.0, 11.302, 0.0], [0.0, 0.0, 7.947]], "symbols": ["In", "P", "In", "P", "In", "P", "In", "P", "In", "P", "Ga", "P", "Ga", "P", "In", "P", "Al", "P", "Ga", "P", "Ga", "P", "In", "P", "Ga", "P", "Ga", "P", "Ga", "P", "Al", "P"], "positions_A": [[-0.037, -0.056, 1.034], [-0.108, 1.538, 2.98], [2.055, 2.853, 3.0], [2.109, 4.356, 0.99], [-0.038, -0.053, 4.926], [0.005, 1.417, 6.953], [2.062, 2.85, 6.926], [2.001, 4.445, 4.961], [-0.034, 5.7, 1.024], [0.001, 7.198, 3.069], [2.05, 8.455, 3.001], [2.092, 9.865, 1.107], [-0.038, 5.719, 4.927], [-0.105, 7.094, 6.855], [2.05, 8.446, 6.942], [2.102, 9.89, 4.861], [4.031, -0.069, 1.03], [4.107, 1.329, 2.992], [5.938, 2.856, 3.001], [5.882, 4.241, 1.098], [4.032, -0.061, 4.931], [3.999, 1.205, 6.946], [5.936, 2.846, 6.931], [5.976, 4.332, 4.861], [4.031, 5.693, 1.029], [3.999, 7.067, 2.982], [5.946, 8.446, 3.0], [5.896, 9.751, 0.996], [4.022, 5.7, 4.936], [4.108, 6.96, 6.957], [5.946, 8.437, 6.939], [5.884, 9.777, 4.968]]}}, "superlattice_before_relaxing": {"cell_A": [[7.992, 0.0, 0.0], [0.0, 11.302, 0.0], [0.0, 0.0, 31.882]], "symbols": ["Ge", "Ge", "Ge", "Ge", "Ge", "Ge", "Ge", "Ge", "Ge", "Ge", "Ge", "Ge", "Ge", "Ge", "Ge", "Ge", "Ge", "Ge", "Ge", "Ge", "Ge", "Ge", "Ge", "Ge", "Ge", "Ge", "Ge", "Ge", "Ge", "Ge", "Ge", "Ge", "Ge", "Ge", "Ge", "Ge", "Ge", "Ge", "Ge", "Ge", "Ge", "Ge", "Ge", "Ge", "Ge", "Ge", "Ge", "Ge", "Ge", "Ge", "Ge", "Ge", "Ge", "Ge", "Ge", "Ge", "Ge", "Ge", "Ge", "Ge", "Ge", "Ge", "Ge", "Ge", "In", "P", "In", "P", "In", "P", "In", "P", "In", "P", "Ga", "P", "Ga", "P", "In", "P", "Al", "P", "Ga", "P", "Ga", "P", "In", "P", "Ga", "P", "Ga", "P", "Ga", "P", "Al", "P", "In", "P", "In", "P", "In", "P", "In", "P", "In", "P", "Ga", "P", "Ga", "P", "In", "P", "Al", "P", "Ga", "P", "Ga", "P", "In", "P", "Ga", "P", "Ga", "P", "Ga", "P", "Al", "P"], "positions_A": [[0.0, 0.0, 0.999], [0.0, 1.413, 2.998], [1.998, 2.826, 2.998], [1.998, 4.238, 0.999], [0.0, 0.0, 4.996], [0.0, 1.413, 6.994], [1.998, 2.826, 6.994], [1.998, 4.238, 4.996], [0.0, 0.0, 8.993], [0.0, 1.413, 10.991], [1.998, 2.826, 10.991], [1.998, 4.238, 8.993], [0.0, 0.0, 12.99], [0.0, 1.413, 14.988], [1.998, 2.826, 14.988], [1.998, 4.238, 12.99], [0.0, 5.651, 0.999], [0.0, 7.064, 2.998], [1.998, 8.477, 2.998], [1.998, 9.889, 0.999], [0.0, 5.651, 4.996], [0.0, 7.064, 6.994], [1.998, 8.477, 6.994], [1.998, 9.889, 4.996], [0.0, 5.651, 8.993], [0.0, 7.064, 10.991], [1.998, 8.477, 10.991], [1.998, 9.889, 8.993], [0.0, 5.651, 12.99], [0.0, 7.064, 14.988], [1.998, 8.477, 14.988], [1.998, 9.889, 12.99], [3.996, 0.0, 0.999], [3.996, 1.413, 2.998], [5.994, 2.826, 2.998], [5.994, 4.238, 0.999], [3.996, 0.0, 4.996], [3.996, 1.413, 6.994], [5.994, 2.826, 6.994], [5.994, 4.238, 4.996], [3.996, 0.0, 8.993], [3.996, 1.413, 10.991], [5.994, 2.826, 10.991], [5.994, 4.238, 8.993], [3.996, 0.0, 12.99], [3.996, 1.413, 14.988], [5.994, 2.826, 14.988], [5.994, 4.238, 12.99], [3.996, 5.651, 0.999], [3.996, 7.064, 2.998], [5.994, 8.477, 2.998], [5.994, 9.889, 0.999], [3.996, 5.651, 4.996], [3.996, 7.064, 6.994], [5.994, 8.477, 6.994], [5.994, 9.889, 4.996], [3.996, 5.651, 8.993], [3.996, 7.064, 10.991], [5.994, 8.477, 10.991], [5.994, 9.889, 8.993], [3.996, 5.651, 12.99], [3.996, 7.064, 14.988], [5.994, 8.477, 14.988], [5.994, 9.889, 12.99], [7.954, 11.246, 17.021], [7.884, 1.538, 18.968], [2.055, 2.853, 18.988], [2.109, 4.356, 16.977], [7.954, 11.249, 20.913], [0.005, 1.417, 22.94], [2.062, 2.85, 22.914], [2.001, 4.445, 20.949], [7.958, 5.7, 17.011], [0.001, 7.198, 19.056], [2.05, 8.455, 18.988], [2.092, 9.865, 17.094], [7.954, 5.719, 20.914], [7.887, 7.094, 22.843], [2.05, 8.446, 22.929], [2.102, 9.89, 20.849], [4.031, 11.233, 17.018], [4.107, 1.329, 18.979], [5.938, 2.856, 18.989], [5.882, 4.241, 17.085], [4.032, 11.241, 20.919], [3.999, 1.205, 22.933], [5.936, 2.846, 22.919], [5.976, 4.332, 20.849], [4.031, 5.693, 17.016], [3.999, 7.067, 18.969], [5.946, 8.446, 18.987], [5.896, 9.751, 16.983], [4.022, 5.7, 20.923], [4.108, 6.96, 22.945], [5.946, 8.437, 22.927], [5.884, 9.777, 20.956], [7.954, 11.246, 24.968], [7.884, 1.538, 26.915], [2.055, 2.853, 26.935], [2.109, 4.356, 24.925], [7.954, 11.249, 28.861], [0.005, 1.417, 30.888], [2.062, 2.85, 30.861], [2.001, 4.445, 28.896], [7.958, 5.7, 24.958], [0.001, 7.198, 27.003], [2.05, 8.455, 26.936], [2.092, 9.865, 25.041], [7.954, 5.719, 28.862], [7.887, 7.094, 30.79], [2.05, 8.446, 30.876], [2.102, 9.89, 28.796], [4.031, 11.233, 24.965], [4.107, 1.329, 26.927], [5.938, 2.856, 26.936], [5.882, 4.241, 25.032], [4.032, 11.241, 28.866], [3.999, 1.205, 30.88], [5.936, 2.846, 30.866], [5.976, 4.332, 28.796], [4.031, 5.693, 24.963], [3.999, 7.067, 26.917], [5.946, 8.446, 26.934], [5.896, 9.751, 24.93], [4.022, 5.7, 28.87], [4.108, 6.96, 30.892], [5.946, 8.437, 30.874], [5.884, 9.777, 28.903]]}, "superlattice_after_relaxing": {"cell_A": [[7.992, 0.0, 0.0], [0.0, 11.302, 0.0], [0.0, 0.0, 31.882]], "symbols": ["Ge", "Ge", "Ge", "Ge", "Ge", "Ge", "Ge", "Ge", "Ge", "Ge", "Ge", "Ge", "Ge", "Ge", "Ge", "Ge", "Ge", "Ge", "Ge", "Ge", "Ge", "Ge", "Ge", "Ge", "Ge", "Ge", "Ge", "Ge", "Ge", "Ge", "Ge", "Ge", "Ge", "Ge", "Ge", "Ge", "Ge", "Ge", "Ge", "Ge", "Ge", "Ge", "Ge", "Ge", "Ge", "Ge", "Ge", "Ge", "Ge", "Ge", "Ge", "Ge", "Ge", "Ge", "Ge", "Ge", "Ge", "Ge", "Ge", "Ge", "Ge", "Ge", "Ge", "Ge", "In", "P", "In", "P", "In", "P", "In", "P", "In", "P", "Ga", "P", "Ga", "P", "In", "P", "Al", "P", "Ga", "P", "Ga", "P", "In", "P", "Ga", "P", "Ga", "P", "Ga", "P", "Al", "P", "In", "P", "In", "P", "In", "P", "In", "P", "In", "P", "Ga", "P", "Ga", "P", "In", "P", "Al", "P", "Ga", "P", "Ga", "P", "In", "P", "Ga", "P", "Ga", "P", "Ga", "P", "Al", "P"], "positions_A": [[-0.029, 0.045, 1.05], [-0.008, 1.548, 2.992], [1.996, 2.963, 3.03], [2.004, 4.365, 1.046], [0.001, 0.142, 4.997], [-0.0, 1.554, 6.994], [2.0, 2.962, 7.027], [1.999, 4.362, 5.029], [0.0, 0.132, 8.98], [0.003, 1.54, 10.971], [1.995, 2.962, 11.006], [2.0, 4.381, 9.015], [0.006, 0.149, 12.974], [0.006, 1.545, 14.964], [2.049, 2.896, 14.959], [2.011, 4.375, 13.004], [-0.02, 5.744, 1.004], [-0.006, 7.215, 2.977], [1.995, 8.622, 3.048], [1.992, 9.98, 1.037], [0.001, 5.78, 4.974], [-0.0, 7.2, 6.975], [2.0, 8.612, 7.029], [1.996, 10.028, 5.039], [-0.001, 5.791, 8.977], [0.001, 7.188, 10.982], [1.995, 8.611, 11.036], [1.998, 10.022, 9.03], [0.003, 5.79, 12.986], [-0.003, 7.201, 14.972], [2.038, 8.552, 15.008], [2.011, 10.035, 13.038], [4.017, 0.041, 0.975], [4.0, 1.547, 2.946], [5.992, 2.962, 3.052], [5.983, 4.331, 1.052], [3.993, 0.14, 4.97], [3.996, 1.547, 6.986], [5.992, 2.964, 7.035], [5.991, 4.372, 5.039], [3.998, 0.134, 8.994], [3.997, 1.555, 10.993], [6.0, 2.961, 11.031], [5.994, 4.377, 9.031], [3.996, 0.154, 12.995], [3.998, 1.408, 15.088], [5.952, 2.892, 15.005], [5.986, 4.376, 13.039], [4.011, 5.751, 1.029], [3.999, 7.227, 2.992], [5.994, 8.633, 3.008], [5.993, 9.889, 0.915], [3.993, 5.782, 4.982], [3.996, 7.197, 6.986], [5.992, 8.614, 7.006], [5.994, 10.034, 5.01], [3.999, 5.794, 8.996], [3.999, 7.208, 10.995], [6.001, 8.613, 11.029], [5.995, 10.02, 9.017], [3.998, 5.793, 12.984], [4.009, 7.093, 15.044], [5.962, 8.557, 14.994], [5.987, 10.046, 13.03], [7.978, 11.212, 16.966], [7.885, 1.413, 18.988], [2.05, 2.719, 18.955], [2.097, 4.198, 16.905], [7.953, 11.111, 20.92], [0.006, 1.282, 22.947], [2.061, 2.719, 22.883], [2.003, 4.319, 20.916], [7.969, 5.601, 17.0], [0.003, 7.056, 19.073], [2.049, 8.311, 18.944], [2.086, 9.752, 17.043], [7.956, 5.592, 20.927], [7.887, 6.958, 22.857], [2.046, 8.318, 22.894], [2.104, 9.758, 20.804], [4.017, 11.169, 17.068], [4.102, 1.211, 19.037], [5.941, 2.727, 18.948], [5.892, 4.119, 17.019], [4.034, 11.106, 20.944], [4.0, 1.078, 22.939], [5.94, 2.715, 22.88], [5.976, 4.21, 20.811], [4.016, 5.589, 16.985], [3.997, 6.917, 18.973], [5.948, 8.3, 18.983], [5.911, 9.724, 17.051], [4.021, 5.575, 20.929], [4.105, 6.832, 22.944], [5.949, 8.301, 22.918], [5.884, 9.637, 20.949], [7.955, 11.123, 24.986], [7.882, 1.405, 26.949], [2.055, 2.714, 26.917], [2.108, 4.216, 24.903], [7.955, 11.102, 28.894], [-0.001, 1.266, 30.947], [2.023, 2.776, 30.893], [1.994, 4.31, 28.874], [7.96, 5.562, 24.97], [0.001, 7.071, 27.014], [2.05, 8.324, 26.893], [2.091, 9.736, 25.005], [7.954, 5.575, 28.865], [7.896, 6.925, 30.836], [2.008, 8.383, 30.869], [2.1, 9.755, 28.745], [4.03, 11.101, 24.957], [4.11, 1.196, 26.912], [5.938, 2.727, 26.904], [5.883, 4.105, 24.997], [4.032, 11.098, 28.844], [3.996, 1.182, 30.784], [5.968, 2.78, 30.857], [5.978, 4.205, 28.75], [4.029, 5.555, 24.953], [3.997, 6.932, 26.901], [5.945, 8.311, 26.892], [5.897, 9.625, 24.906], [4.016, 5.563, 28.858], [4.083, 6.906, 30.847], [5.974, 8.334, 30.836], [5.889, 9.632, 28.852]]}, "run_times": ["r²SCAN+rVV10 relaxation of a strained layer in VASP, 2 runs (4 to 32 atoms): 121 to 1,192 s each on 16 vCPUs (AMD EPYC).", "r²SCAN and HSE06 levels of a strained layer in VASP, 2 runs (4 to 32 atoms): 413 to 1,837 s each on 16 vCPUs (AMD EPYC).", "r²SCAN levels of a strained layer, without and with spin–orbit coupling, in VASP, 2 runs (4 to 32 atoms): 45 to 676 s each on 16 vCPUs (AMD EPYC).", "r²SCAN relaxation of the superlattice in VASP (128 atoms): 2,396 s on 60 vCPUs (AMD EPYC)."]}